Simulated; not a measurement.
{"material": "NiAl(110) on Ta₂Si(101) (CuAl₂ structure)", "family": "metal films on silicides and a germanide", "design": {"metal": "NiAl(110)", "substrate": "Ta2Si(101)"}, "interface": "NiAl(110) on Ta₂Si(101) (CuAl₂ structure)", "metal_structure": "caesium chloride", "model": "A clean film on a clean face, at 0 K. It is strained to a common cell with at least six of its atoms to a layer, and never to a smaller one or a multiple of that, even where the two lattices match, so it usually meets the face at many different sites. The work of adhesion is the work to part them, or twice the metal's surface energy if that is less. The contact angle follows from it by the Young–Dupré equation.", "method": "r²SCAN+rVV10 with PAW at 450 eV, in the DFT code. The learned potential PET-MAD searched for the face's reconstruction and the film's placing, and DFT relaxed the lowest that it found, with the ceramic's lower half held and the film's outer layers rigid. There is no dipole correction. The metal's surface energy is for the film's own strain, by r²SCAN+rVV10, with its own PAW datasets and a smooth cutoff centred on 480 eV. The crystal was strained in the plane as the film is, and its planes' spacing was relaxed. A slab of eight such planes, with one cell in the plane and so no room to reconstruct, was relaxed, and counted from that crystal. With no strain that method gives 2.00 J/m², against 2.00 at 450 eV in the DFT code. Each material's crystal, the ceramic's surface energy and an insulator's band edges were calculated once beforehand, and aren't among this design's timed runs. The crystals and edges are from the DFT code, and a surface energy whose method isn't given above is from the DFT code.", "check_against_measurements": {"summary": "No measurement of wetting was found for these crystals, so the values are unchecked. On insulating oxides and halides, the same method's changes were 0.73 J/m² off, against 0.84 for predicting none.", "properties": {}}, "warnings": ["The film is perfectly ordered, and none of its elements is let gather at a face. Its contact angle is only formal."], "caution": "Some of these results are doubtful; see the notes after them.", "work_of_adhesion_J_per_m2": 3.74, "work_to_part_J_per_m2": 3.74, "work_to_part_before_sides_relax_J_per_m2": 5.0, "work_to_part_by_PET_MAD_J_per_m2": 3.2, "given_back_as_sides_relax_J_per_m2": {"film": 1.13, "ceramic": 0.14}, "contact_angle_degrees": 35, "metal_surface_energy_J_per_m2": 2.06, "ceramic_surface_energy_mean_of_both_faces_J_per_m2": 3.06, "first_layer_above_highest_ceramic_atom_angstrom": 1.76, "first_layer_to_nearest_ceramic_atom": {"Al–Ta": {"least_angstrom": 2.57, "mean_angstrom": 2.74, "film_atoms": 10, "film_atoms_near_the_least": 10, "near_means_within_angstrom": 0.35}, "Al–Si": {"least_angstrom": 2.45, "mean_angstrom": 2.65, "film_atoms": 10, "film_atoms_near_the_least": 9, "near_means_within_angstrom": 0.35}, "Ni–Ta": {"least_angstrom": 2.47, "mean_angstrom": 2.61, "film_atoms": 10, "film_atoms_near_the_least": 10, "near_means_within_angstrom": 0.35}, "Ni–Si": {"least_angstrom": 2.27, "mean_angstrom": 2.64, "film_atoms": 10, "film_atoms_near_the_least": 6, "near_means_within_angstrom": 0.35}}, "in_the_top_angstrom_of_a_cell_of_the_bare_face": "1 Si and 2 Ta", "area_angstrom2": 122.4, "film_principal_strains": [0.0455, 0.0137], "angle_as_laid_between_film_shortest_in_plane_bond_and_face_shortest_repeat_degrees": 0.0, "k_mesh": [5, 1, 1], "crystals": ["Ta₂Si is indexed in I4/mcm, with a = 6.153 Å, c = 5.041 Å, as DFT relaxed it. It started from the Materials Project's entry mp-2783, which PET-MAD relaxed first.", "NiAl is indexed in Pm-3m, with a = 2.857 Å, as DFT relaxed it. It started from the Crystallography Open Database's entry 9008802, which PET-MAD relaxed first."], "structure_relaxed_by_PET_MAD": {"cell_angstrom": [[5.028, 0.0, 0.0], [-1.288, 24.334, 0.0], [0.0, 0.0, 29.148]], "elements": ["Ta", "Ta", "Ta", "Ta", "Ta", "Si", "Si", "Si", "Si", "Si", "Ta", "Ta", "Ta", "Ta", "Ta", "Ta", "Ta", "Ta", "Ta", "Ta", "Si", "Si", "Si", "Si", "Si", "Ta", "Ta", "Ta", "Ta", "Ta", "Ta", "Ta", "Ta", "Ta", "Ta", "Si", "Si", "Si", "Si", "Si", "Ta", "Ta", "Ta", "Ta", "Ta", "Ta", "Ta", "Ta", "Ta", "Ta", "Si", "Si", "Si", "Si", "Si", "Ta", "Ta", "Ta", "Ta", "Ta", "Ta", "Ta", "Ta", "Ta", "Ta", "Si", "Si", "Si", "Si", "Si", "Ta", "Ta", "Ta", "Ta", "Ta", "Ta", "Ta", "Ta", "Ta", "Ta", "Si", "Si", "Si", "Si", "Si", "Ta", "Ta", "Ta", "Ta", "Ta", "Al", "Al", "Al", "Al", "Al", "Al", "Al", "Al", "Al", "Al", "Ni", "Ni", "Ni", "Ni", "Ni", "Ni", "Ni", "Ni", "Ni", "Ni", "Al", "Al", "Al", "Al", "Al", "Al", "Al", "Al", "Al", "Al", "Ni", "Ni", "Ni", "Ni", "Ni", "Ni", "Ni", "Ni", "Ni", "Ni", "Al", "Al", "Al", "Al", "Al", "Al", "Al", "Al", "Al", "Al", "Ni", "Ni", "Ni", "Ni", "Ni", "Ni", "Ni", "Ni", "Ni", "Ni", "Al", "Al", "Al", "Al", "Al", "Al", "Al", "Al", "Al", "Al", "Ni", "Ni", "Ni", "Ni", "Ni", "Ni", "Ni", "Ni", "Ni", "Ni"], "positions_angstrom": [[4.283, 3.185, 5.583], [3.02, 8.052, 5.583], [1.756, 12.919, 5.583], [0.493, 17.786, 5.583], [-0.77, 22.652, 5.583], [1.822, 2.457, 5.5], [0.559, 7.324, 5.5], [4.324, 12.191, 5.5], [3.06, 17.058, 5.5], [1.797, 21.924, 5.5], [3.151, 0.211, 6.112], [1.888, 5.078, 6.112], [0.624, 9.945, 6.112], [-0.639, 14.812, 6.112], [3.126, 19.678, 6.112], [0.558, 0.839, 7.254], [4.323, 5.706, 7.254], [3.06, 10.573, 7.254], [1.796, 15.44, 7.254], [0.533, 20.307, 7.254], [0.638, 3.444, 7.668], [4.403, 8.31, 7.668], [3.139, 13.177, 7.668], [1.876, 18.044, 7.668], [0.613, 22.911, 7.668], [3.126, 2.754, 7.96], [1.862, 7.62, 7.96], [0.599, 12.487, 7.96], [-0.664, 17.354, 7.96], [3.1, 22.221, 7.96], [3.117, 0.24, 9.278], [1.854, 5.107, 9.278], [0.59, 9.974, 9.278], [-0.673, 14.841, 9.278], [3.092, 19.707, 9.278], [4.363, 4.405, 9.57], [3.1, 9.272, 9.57], [1.836, 14.139, 9.57], [0.573, 19.006, 9.57], [-0.69, 23.872, 9.57], [0.628, 2.134, 9.935], [4.392, 7.001, 9.935], [3.129, 11.867, 9.935], [1.866, 16.734, 9.935], [0.602, 21.601, 9.935], [3.072, 2.757, 11.178], [1.799, 7.616, 11.186], [0.527, 12.48, 11.164], [-0.73, 17.362, 11.169], [3.063, 22.198, 11.176], [4.411, 0.498, 11.542], [3.131, 5.361, 11.585], [1.836, 10.214, 11.574], [0.585, 15.104, 11.544], [-0.642, 19.945, 11.583], [0.604, 4.636, 11.895], [4.34, 9.498, 11.902], [3.086, 14.372, 11.878], [1.862, 19.241, 11.897], [0.604, 24.104, 11.879], [0.671, 2.168, 13.156], [4.389, 7.04, 13.211], [3.088, 11.906, 13.13], [1.843, 16.78, 13.153], [0.673, 21.631, 13.148], [3.156, 1.425, 13.45], [1.838, 6.296, 13.479], [0.542, 11.172, 13.472], [-0.72, 16.036, 13.432], [3.151, 20.881, 13.493], [3.238, 4.03, 13.88], [1.871, 8.914, 13.893], [0.635, 13.788, 13.777], [-0.576, 18.622, 13.92], [3.274, 23.505, 13.765], [0.661, 4.667, 15.229], [4.29, 9.563, 15.19], [3.042, 14.428, 15.137], [1.857, 19.295, 15.233], [0.696, 24.116, 15.151], [1.933, 2.363, 15.617], [0.576, 7.252, 15.704], [-0.67, 12.197, 15.462], [3.08, 17.001, 15.68], [2.045, 21.894, 15.478], [4.498, 1.594, 15.596], [3.167, 6.588, 15.624], [1.847, 11.524, 15.652], [0.58, 16.284, 15.552], [-0.457, 21.189, 15.645], [4.697, 25.188, 17.732], [6.148, 22.862, 17.671], [7.208, 28.132, 16.924], [5.647, 33.197, 16.949], [5.662, 30.112, 17.74], [3.728, 35.16, 17.656], [5.407, 39.844, 17.805], [6.906, 37.567, 17.658], [3.361, 42.719, 17.123], [6.724, 44.794, 17.7], [7.121, 25.203, 17.74], [3.377, 23.429, 16.509], [4.613, 27.706, 17.52], [8.055, 32.682, 17.538], [3.27, 30.069, 17.654], [6.338, 35.196, 17.905], [7.86, 40.01, 17.619], [4.305, 38.129, 16.512], [5.828, 42.304, 17.602], [4.338, 44.744, 17.831], [6.361, 26.567, 19.562], [8.133, 23.989, 19.592], [4.691, 28.829, 19.699], [6.955, 33.76, 19.641], [8.512, 31.417, 19.63], [5.189, 36.34, 19.649], [6.894, 41.168, 19.626], [3.585, 38.704, 19.592], [5.185, 43.499, 19.688], [3.415, 45.978, 19.656], [5.643, 24.079, 19.711], [5.91, 45.96, 19.661], [3.817, 26.418, 19.653], [6.01, 31.448, 19.687], [7.21, 28.927, 19.59], [4.473, 33.819, 19.554], [6.144, 38.729, 19.721], [7.738, 36.315, 19.675], [4.346, 41.137, 19.602], [7.707, 43.519, 19.586], [4.895, 25.292, 21.627], [6.532, 22.859, 21.627], [8.286, 27.726, 21.627], [5.012, 32.592, 21.627], [6.649, 30.159, 21.627], [3.374, 35.026, 21.627], [5.128, 39.893, 21.627], [6.765, 37.459, 21.627], [3.49, 42.326, 21.627], [6.881, 44.76, 21.627], [7.409, 25.292, 21.627], [4.018, 22.859, 21.627], [5.772, 27.726, 21.627], [7.526, 32.593, 21.627], [4.135, 30.159, 21.627], [5.888, 35.026, 21.627], [7.642, 39.893, 21.627], [4.251, 37.459, 21.627], [6.005, 42.326, 21.627], [4.367, 44.76, 21.627], [6.591, 26.509, 23.648], [8.228, 24.076, 23.648], [4.953, 28.942, 23.648], [6.707, 33.809, 23.648], [8.344, 31.376, 23.648], [5.07, 36.243, 23.648], [6.823, 41.11, 23.648], [3.432, 38.676, 23.648], [5.186, 43.543, 23.648], [3.549, 45.976, 23.648], [5.714, 24.076, 23.648], [6.063, 45.976, 23.648], [4.077, 26.509, 23.648], [5.83, 31.376, 23.648], [7.467, 28.942, 23.648], [4.193, 33.809, 23.648], [5.946, 38.676, 23.648], [7.584, 36.243, 23.648], [4.309, 41.11, 23.648], [7.7, 43.543, 23.648]]}, "structure_relaxed_by_DFT": {"cell_angstrom": [[5.028, 0.0, 0.0], [-1.288, 24.334, 0.0], [0.0, 0.0, 29.148]], "elements": ["Ta", "Ta", "Ta", "Ta", "Ta", "Si", "Si", "Si", "Si", "Si", "Ta", "Ta", "Ta", "Ta", "Ta", "Ta", "Ta", "Ta", "Ta", "Ta", "Si", "Si", "Si", "Si", "Si", "Ta", "Ta", "Ta", "Ta", "Ta", "Ta", "Ta", "Ta", "Ta", "Ta", "Si", "Si", "Si", "Si", "Si", "Ta", "Ta", "Ta", "Ta", "Ta", "Ta", "Ta", "Ta", "Ta", "Ta", "Si", "Si", "Si", "Si", "Si", "Ta", "Ta", "Ta", "Ta", "Ta", "Ta", "Ta", "Ta", "Ta", "Ta", "Si", "Si", "Si", "Si", "Si", "Ta", "Ta", "Ta", "Ta", "Ta", "Ta", "Ta", "Ta", "Ta", "Ta", "Si", "Si", "Si", "Si", "Si", "Ta", "Ta", "Ta", "Ta", "Ta", "Al", "Al", "Al", "Al", "Al", "Al", "Al", "Al", "Al", "Al", "Ni", "Ni", "Ni", "Ni", "Ni", "Ni", "Ni", "Ni", "Ni", "Ni", "Al", "Al", "Al", "Al", "Al", "Al", "Al", "Al", "Al", "Al", "Ni", "Ni", "Ni", "Ni", "Ni", "Ni", "Ni", "Ni", "Ni", "Ni", "Al", "Al", "Al", "Al", "Al", "Al", "Al", "Al", "Al", "Al", "Ni", "Ni", "Ni", "Ni", "Ni", "Ni", "Ni", "Ni", "Ni", "Ni", "Al", "Al", "Al", "Al", "Al", "Al", "Al", "Al", "Al", "Al", "Ni", "Ni", "Ni", "Ni", "Ni", "Ni", "Ni", "Ni", "Ni", "Ni"], "positions_angstrom": [[4.283, 3.185, 5.583], [3.02, 8.052, 5.583], [1.756, 12.919, 5.583], [0.493, 17.786, 5.583], [-0.77, 22.652, 5.583], [1.822, 2.457, 5.5], [0.559, 7.324, 5.5], [4.324, 12.191, 5.5], [3.06, 17.058, 5.5], [1.797, 21.924, 5.5], [3.151, 0.211, 6.112], [1.888, 5.078, 6.112], [0.624, 9.945, 6.112], [-0.639, 14.812, 6.112], [3.126, 19.678, 6.112], [0.558, 0.839, 7.254], [4.323, 5.706, 7.254], [3.06, 10.573, 7.254], [1.796, 15.44, 7.254], [0.533, 20.307, 7.254], [0.638, 3.444, 7.668], [4.403, 8.31, 7.668], [3.139, 13.177, 7.668], [1.876, 18.044, 7.668], [0.613, 22.911, 7.668], [3.126, 2.754, 7.96], [1.862, 7.62, 7.96], [0.599, 12.487, 7.96], [-0.664, 17.354, 7.96], [3.1, 22.221, 7.96], [3.117, 0.24, 9.278], [1.854, 5.107, 9.278], [0.59, 9.974, 9.278], [-0.673, 14.841, 9.278], [3.092, 19.707, 9.278], [4.363, 4.405, 9.57], [3.1, 9.272, 9.57], [1.836, 14.139, 9.57], [0.573, 19.006, 9.57], [-0.69, 23.872, 9.57], [0.628, 2.134, 9.935], [4.392, 7.001, 9.935], [3.129, 11.867, 9.935], [1.866, 16.734, 9.935], [0.602, 21.601, 9.935], [3.095, 2.765, 11.192], [1.82, 7.623, 11.203], [0.554, 12.488, 11.19], [-0.7, 17.367, 11.189], [3.082, 22.215, 11.197], [4.396, 0.506, 11.545], [3.118, 5.369, 11.578], [1.836, 10.221, 11.566], [0.579, 15.108, 11.546], [-0.654, 19.957, 11.573], [0.593, 4.671, 11.875], [4.338, 9.528, 11.878], [3.083, 14.41, 11.861], [1.849, 19.276, 11.878], [0.589, 24.141, 11.86], [0.623, 2.155, 13.179], [4.354, 7.027, 13.213], [3.057, 11.9, 13.148], [1.817, 16.767, 13.165], [0.635, 21.624, 13.158], [3.111, 1.445, 13.464], [1.807, 6.307, 13.49], [0.517, 11.186, 13.471], [-0.74, 16.057, 13.449], [3.119, 20.903, 13.494], [3.161, 4.039, 13.859], [1.83, 8.927, 13.867], [0.579, 13.803, 13.787], [-0.616, 18.644, 13.88], [3.209, 23.528, 13.782], [0.59, 4.683, 15.214], [4.275, 9.583, 15.174], [3.027, 14.451, 15.127], [1.839, 19.301, 15.215], [0.663, 24.129, 15.151], [1.868, 2.38, 15.616], [0.535, 7.267, 15.694], [-0.711, 12.198, 15.487], [3.07, 17.022, 15.654], [1.991, 21.878, 15.51], [4.437, 1.645, 15.607], [3.123, 6.621, 15.626], [1.804, 11.53, 15.636], [0.571, 16.319, 15.553], [-0.509, 21.2, 15.625], [4.67, 25.198, 17.69], [6.121, 22.871, 17.654], [7.124, 28.192, 16.911], [5.646, 33.222, 16.917], [5.55, 30.159, 17.687], [3.726, 35.165, 17.649], [5.427, 39.849, 17.756], [6.897, 37.569, 17.634], [3.366, 42.715, 17.144], [6.734, 44.81, 17.679], [7.097, 25.195, 17.726], [3.323, 23.44, 16.488], [4.518, 27.744, 17.517], [8.052, 32.73, 17.532], [3.173, 30.12, 17.648], [6.33, 35.2, 17.884], [7.866, 40.01, 17.588], [4.268, 38.117, 16.536], [5.833, 42.339, 17.582], [4.345, 44.754, 17.78], [6.308, 26.588, 19.485], [8.128, 23.962, 19.529], [4.708, 28.841, 19.662], [7.004, 33.785, 19.597], [8.588, 31.45, 19.578], [5.189, 36.356, 19.604], [6.891, 41.178, 19.573], [3.61, 38.704, 19.525], [5.184, 43.511, 19.637], [3.411, 45.969, 19.608], [5.642, 24.09, 19.68], [5.9, 45.949, 19.635], [3.756, 26.414, 19.593], [6.1, 31.475, 19.579], [7.236, 28.901, 19.573], [4.531, 33.829, 19.507], [6.172, 38.752, 19.687], [7.727, 36.33, 19.645], [4.339, 41.161, 19.525], [7.703, 43.516, 19.554], [4.9, 25.3, 21.572], [6.537, 22.866, 21.572], [8.291, 27.733, 21.572], [5.016, 32.6, 21.572], [6.654, 30.166, 21.572], [3.379, 35.033, 21.572], [5.132, 39.9, 21.572], [6.77, 37.467, 21.572], [3.495, 42.334, 21.572], [6.886, 44.767, 21.572], [7.414, 25.3, 21.572], [4.023, 22.866, 21.572], [5.777, 27.733, 21.572], [7.53, 32.6, 21.572], [4.139, 30.166, 21.572], [5.893, 35.033, 21.572], [7.647, 39.9, 21.572], [4.256, 37.467, 21.572], [6.009, 42.334, 21.572], [4.372, 44.767, 21.572], [6.595, 26.516, 23.592], [8.233, 24.083, 23.592], [4.958, 28.95, 23.592], [6.712, 33.817, 23.592], [8.349, 31.383, 23.592], [5.074, 36.25, 23.592], [6.828, 41.117, 23.592], [3.437, 38.683, 23.592], [5.191, 43.55, 23.592], [3.553, 45.984, 23.592], [5.718, 24.083, 23.592], [6.067, 45.984, 23.592], [4.081, 26.516, 23.592], [5.835, 31.383, 23.592], [7.472, 28.95, 23.592], [4.198, 33.816, 23.592], [5.951, 38.683, 23.592], [7.588, 36.25, 23.592], [4.314, 41.117, 23.592], [7.705, 43.55, 23.592]]}, "notes_on_the_results": {"warnings": ["The first layer's atoms have moved sideways against one another by 0.6 Å in rms, so that layer has turned or rearranged under the rest of the film, and the results are for that structure. In PET-MAD this placing takes 3.20 J/m² to part, against a median of 3.19 for all 16.", "To fit the cell, the film's area is enlarged by over 5%. The metal's surface energy is that strained film's. The comparison with measurements used unstrained ones, so it doesn't test this one.", "The work to part, the contact angle and any cap on the work of adhesion are the strained film's too. A thick film or a drop would shed the strain, and its values would need a less strained cell."]}, "run_times": ["search of a film's placings with PET-MAD (170 atoms): 246 s on 16 vCPUs (AMD EPYC).", "r²SCAN+rVV10 relaxation of a slab, 5 runs (80 to 170 atoms): 134 to 828 s each on 16 vCPUs (AMD EPYC, Intel Xeon).", "r²SCAN+rVV10 relaxation of a metal's crystal and slab, 2 runs (16 atoms): 19 to 28 s each on 16 vCPUs (AMD EPYC)."]}